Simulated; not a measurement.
{"formula": "Ca3Ga4Ge2", "space_group": "C2/m", "property": "surface energy and work function", "of": {"face": "(1 0 0)", "termination": "half a plane of Ca, with Ga at 0.36 Å beneath it as cut"}, "method": {"name": "r²SCAN on a slab", "program": "dft", "known_error": "In our r²SCAN tests, work functions were 0.2 eV too low on average and up to 0.7 (37 faces of 16 crystals), and five elements' mean surface energies within 21% of measurement; compounds' are untested."}, "notes": ["The surface stress is rough: in our test on one face of a metal, it went from 0.8 to 1.9 N/m with the mesh and the thickness.", "The cut leaves half of one plane on each side, and a face that ends in a whole plane can have very different values.", "The cut breaks 22.5 Ca–Ga (3.10 to 3.41 Å), 11.3 Ca–Ge (3.35 to 3.44 Å) and 2.8 Ga–Ga (2.44 Å) bonds per nm², for the two new faces together.", "The slab is bare and stoichiometric. A learned potential (PET-OMat) chose its cut and starting positions, from which r²SCAN relaxed it. A reconstruction may have been missed, and no other thickness was tried."], "structure": {"cell": {"a": 11.487, "b": 4.191, "c": 8.483, "beta": 98.31}, "sites": [["Ca", "2a", 0, 0, 0], ["Ca", "4i", 0.3284, 0, 0.3366], ["Ga", "4i", 0.0316, 0, 0.3687], ["Ga", "4i", 0.2634, 0, 0.9354], ["Ge", "4i", 0.3802, 0, 0.7142]], "relaxed_in": "r²SCAN", "starting_structure": "a calculated one from the Alexandria database", "slab": {"atoms": 54, "thickness_A": 17.0, "surface_cell": {"a": 4.19, "b": 16.97, "gamma": 90.0}}}, "values": {"surface_energy_J_per_m2": 0.94, "work_function_eV": 3.51, "tensile_surface_stress_averaged_over_directions_N_per_m": 0.2, "outer_atoms_move_out_from_slab_middle_A": {"Ca": -0.39}}, "ground_state": {"method": "r²SCAN", "program": "dft", "energy_above_hull_meV_per_atom": 4, "magnetic_order": "none"}, "notes_on_the_results": {"notes": ["Another cut of this face gives 0.95 J/m², as the mean of its two sides.", "Another cut of this face gives 0.96 J/m², as the mean of its two sides."]}, "run_times": {"this_property": ["The learned potential PET-OMat, first guess at the structure, which DFT may not use (9 atoms): 12 s on 4 vCPUs (AMD EPYC).", "The learned potential PET-OMat, screening and relaxations of candidate slabs, 3 runs (at most 112 atoms): from 58 s (1 face) to 5.0 min (15 faces) on 16 vCPUs (AMD EPYC), summing to 7.3 min.", "r²SCAN relaxation in a fixed cell, 7 runs (cell with vacuum): from 53 s (18 atoms, 81 k-points, 6 steps) to 5.7 min (54 atoms, 18 k-points, 6 steps) on 16 vCPUs, summing to 18 min.", "r²SCAN single point, 12 runs: from 16 s (18 atoms, 169 k-points, cell with vacuum) to 5.6 min (54 atoms, 39 k-points, cell with vacuum) on 16 vCPUs, summing to 20 min.", "Together these used 12 vCPU-hours.", "These runs were for 7 cuts of its faces together."]}}